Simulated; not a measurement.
{"formula": "DyCuGe", "space_group": "P6_3mc", "property": "sound speeds, the Debye temperature, and rough estimates of the thermal conductivity", "method": {"name": "Christoffel's equation for sound, starting from the crystal as relaxed in RPBE", "program": "dft", "run_in": "RPBE", "by_quantity": ["Debye temperature, longitudinal speed of sound, transverse speed of sound: RPBE, from the elastic constants"], "in_general": "The elastic constants, from strained cells in the ground state's own method, give the speeds and the Debye temperature. Cahill's model gives the conductivity of a glass, and Slack's formula a rough one for the crystal, with no scattering calculated and the anharmonicity guessed from Poisson's ratio. In our test on 51 measured crystals, with r²SCAN's elastic constants, Slack's was typically off by a factor of 2.6, either way. The ground state's own program gives the stresses. Our own scripts fit the elastic constants to them, and apply the published formulas.", "caveats": ["Our PAW files hold the 4f electrons of Dy in the core, as those of a trivalent ion, so its 4f moments and levels are left out unless a method treats that shell by name."]}, "structure": {"cell": {"a": 4.289, "c": 7.421}, "sites": [["Dy", "2a", 0, 0, 0], ["Cu", "2b", "1/3", "2/3", 0.2268], ["Ge", "2b", "1/3", "2/3", 0.7697]], "relaxed_in": "RPBE", "starting_structure": "a calculated one from the Materials Project"}, "values": {"longitudinal_sound_speed_of_a_polycrystal_in_km/s": 4.16, "shear_sound_speed_of_a_polycrystal_in_km/s": 2.43, "Debye_mean_of_the_sound_speeds_in_km/s": 2.66, "highest_sound_speed_in_any_direction_in_km/s": 4.56, "lowest_sound_speed_in_any_direction_in_km/s": 1.84, "acoustic_impedance_of_a_polycrystal_in_MRayl": 34.9, "Debye_temperature_from_the_elastic_constants_in_K": 293, "least_lattice_thermal_conductivity_at_300_K_by_Cahill's_model_in_W/(m_K)": 0.65, "lattice_thermal_conductivity_at_300_K_by_Slack's_formula_in_W/(m_K)": null}, "notes_on_the_results": {"notes": ["Sound, from the elastic constants by the DFT code's RPBE: in a polycrystal 4.16 km/s lengthwise and 2.43 in shear, from a bulk modulus of 79.4 GPa, a shear modulus of 49.5 GPa and a density of 8.39 g/cm³. Its acoustic impedance is 34.9 MRayl.", "The three waves' speeds in km/s are 4.55, 2.72 and 2.67 along a; 3.08, 2.72 and 2.72 along c. Over all directions they range from 1.84 to 4.56.", "Debye temperature: 293 K, from a mean speed of 2.66 km/s, which is over the single crystal's directions and weights the slowest waves most.", "Cahill's model gives 0.65 W/(m K) at 300 K for the conductivity that its lattice would have as a glass, which is roughly the least that it could have.", "In RPBE it is a metal, whose electrons carry and scatter heat, so Slack's estimate is left out."]}, "run_times": {"this_calculation": ["RPBE relaxation in a fixed cell for the elastic constants, 4 runs (6 atoms, 2,304 k-points): from 19 s (4 steps) to 5.3 min (6 steps) on 16 vCPUs, summing to 8.2 min."]}}